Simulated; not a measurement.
{"formula": "V4Co5Sb5", "space_group": "I-4", "property": "effective masses", "method": {"name": "r²SCAN without spin–orbit coupling or phonons, as the bare bands' conductivity masses, averaged over each edge's carriers at 300 K", "program": "The DFT code and BoltzTraP2 26.3.1", "known_error": "We have no test on the edges of a gap that may lie between d levels, whose masses depend strongly on the functional."}, "notes": ["A carrier's mass is the harmonic mean over directions.", "The distance to the next band is the least at one k-point, among the states within 0.1 eV of the edge.", "Coordinates of k are in the reciprocal axes of the conventional cell."], "caution": "The crystal's structure or ground state is in some doubt; see the notes after the results.", "values": {"electron_mass_mₑ": 2.1, "electron_masses_by_direction_mₑ": {"in the ab plane": 3.7, "along c": 1.1}, "electron_density_of_states_mass_mₑ": 3.3, "effective_density_of_conduction_states_at_300_K_per_cm3": 1.5e+20, "conduction_bottom_at": "zone-boundary point k = (0.5, 0.5, 0)", "distance_to_the_next_conduction_band_eV": 0.11, "hole_mass_mₑ": 2.7, "hole_masses_by_direction_mₑ": {"in the ab plane": 4.4, "along c": 1.6}, "hole_density_of_states_mass_mₑ": 7.1, "effective_density_of_valence_states_at_300_K_per_cm3": 4.8e+20, "valence_top_at": "zone-boundary point k = (0.5, 0, 0.5)", "distance_to_the_next_valence_band_eV": 0.01}, "structure": {"cell": {"a": 9.026, "c": 5.747}, "sites": [["V", "8g", 0.0972, 0.2005, 0.2585], ["Co", "2a", 0, 0, 0], ["Co", "8g", 0.1072, 0.7149, 0.473], ["Sb", "2c", 0, 0.5, 0.25], ["Sb", "8g", 0.0885, 0.2169, 0.7608]], "relaxed_in": "r²SCAN", "starting_structure": "a calculated one from the Open Quantum Materials Database"}, "ground_state": {"method": "r²SCAN", "program": "dft", "energy_above_hull_meV_per_atom": 0, "magnetic_order": "none"}, "notes_on_the_results": {"notes": ["The remaining notes are on the crystal's structure and ground state.", "Without spin–orbit coupling, a narrow gap in r²SCAN of a compound of Sb, Te, Hg or Tl can be too wide as well as too narrow."]}, "run_times": {"this_property": ["r²SCAN single point with band energies (14 atoms, 96 k-points, bands at 42 k-points): 31 s on 4 vCPUs (AMD EPYC).", "r²SCAN single point with band energies, 4 runs (14 atoms, 96 k-points): from 35 s (bands at 269 k-points) to 46 s (bands at 320 k-points) on 16 vCPUs (AMD EPYC), summing to 2.7 min.", "BoltzTraP2, band interpolation and Boltzmann transport (14 atoms, 13 bands, 551 irreducible k-points): 8 s on 4 vCPUs (Intel Xeon).", "Together these used 46 vCPU-minutes."]}}